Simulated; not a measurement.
{"formula": "ZnP2", "space_group": "P2_1/c", "property": "vacancy", "of": {"defect": "P vacancy", "site": ["P", "4e", 0.0766, 0.7439, 0.8949], "charge": 0}, "method": {"name": "r²SCAN supercell, relaxed in a fixed cell", "program": "dft", "known_error": "In 25 pure metals the vacancy's energy was 0.3 eV from the measured one on average and up to 1.1 eV off, and five vacancies other than O's in compounds with a gap were 0.2 to 1.1 eV too low; no alloy or metallic compound was checked, and of magnetic compounds only two oxides, whose O vacancies were 0.3 and 0.9 eV too high."}, "notes": ["It is in a supercell of 72 atoms that repeats every 10.5 Å.", "In the compound the chemical potential of P is at most its element's, and wherever it is lower, the vacancy costs less by as much.", "This functional tends to spread holes that may really be localised, with a distortion and a deep level, and no starting structure was made to localise one.", "Only the neutral defect was calculated, though in a crystal with a gap a charged one may cost less.", "An element's sites are numbered in the order in which the structure lists them."], "caution": "Some of these results are doubtful; see the notes after them.", "values": {"formation_energy_with_its_atom_put_in_its_element_eV": 2.65, "the_same_with_no_atom_moved_eV": 3.13, "element_as": "black P (space group Cmce; measured enthalpies start from red P or else from white P, which lies higher)", "change_of_net_moment_muB": null}, "structure": {"cell": {"a": 8.811, "b": 7.264, "c": 7.534, "beta": 102.35}, "sites": [["Zn", "4e", 0.082, 0.2472, 0.3945], ["Zn", "4e", 0.3923, 0.5962, 0.2244], ["P", "4e", 0.0766, 0.7439, 0.8949], ["P", "4e", 0.2351, 0.5191, 0.4401], ["P", "4e", 0.242, 0.5157, 0.9283], ["P", "4e", 0.3756, 0.573, 0.7166]], "relaxed_in": "r²SCAN", "starting_structure": "a calculated one from the Materials Project"}, "ground_state": {"method": "r²SCAN", "program": "dft", "energy_above_hull_meV_per_atom": 0, "magnetic_order": "none"}, "notes_on_the_results": {"notes": ["Of the sites that DFT relaxed, the cheapest is P1.", "Relaxing moves the nearest atoms: 2 P by between 0.16 Å inwards and 0.07 Å outwards; 2 Zn by between 1.24 Å inwards and 0.24 Å outwards. The distances that shorten by 0.4 Å or more, to under 3.6 Å, are 2 P–Zn from 3.74 to 2.43 Å, 1 Zn–Zn from 4.23 to 3.15 Å and 1 P–Zn from 4.15 to 3.20 Å.", "It has no moment in this cell, where both spins share an odd number of electrons equally, though a lone vacancy would have at least one unpaired. The crystal's gap in r²SCAN is 0.97 eV, and the vacancy leaves 1.0 holes in the valence band or near it. Electrons or holes crowd the band of so small a cell, and an estimate of that, 0.18 eV, has been taken off the energy. Even so, the vacancy's energy can lie 0.5 eV from a lone one's.", "A learned potential (PET-OMat) gave DFT its first guesses. It also pushed the atoms around this vacancy to look for other minima, and the lowest that it reached in that way led DFT to the form that counts. Such a search can miss a still lower one. Also relaxed: P4, at the same energy (its largest move is Zn's 0.46 Å); P1 from its first guess, 0.03 eV higher (its largest move is P's 0.26 Å); P3, 0.10 eV higher (its largest move is P's 0.43 Å); P2 from its first guess, 0.14 eV higher; P2 from a pushed guess, 0.43 eV higher.", "The remaining notes are on the crystal's structure and ground state.", "At its size, the gap in r²SCAN is typically 20 to 40% too narrow, by our tests, and can be under half the real one."]}, "run_times": {"this_property": ["The learned potential PET-OMat, relaxations of a supercell with a vacancy (71 atoms, 4 defect positions): 2.2 min on 16 vCPUs (AMD EPYC).", "r²SCAN relaxation in a fixed cell, 19 runs (8 k-points): from 2.4 min (72 atoms, 5 steps) to 12 min (71 atoms, 17 steps) on 16 vCPUs, summing to 1.7 h.", "r²SCAN single point, 31 runs: from 12 s (24 atoms, 108 k-points) to 17 min (71 atoms, 36 k-points, spin-polarised) on 16 vCPUs, summing to 99 min.", "r²SCAN single point (24 atoms, 24 k-points): 13 s on 4 vCPUs (AMD EPYC).", "Together these used 55 vCPU-hours.", "Its runs, timed or not, include those on the perfect crystal, but not any shared ones behind its element's energy."]}}